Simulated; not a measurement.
{"formula": "K2NaH2IO6·4H2O", "space_group": "P-1", "property": "electric field gradients and quadrupole couplings", "method": {"name": "r²SCAN+rVV10", "program": "dft", "known_error": "In our tests on 74 crystals, 83 quadrupole couplings of various elements lay typically 10% from the measured ones, and within 25% four times in five, though small ones can be far off."}, "notes": ["The gradients are for atoms at rest. Vzz is the tensor's principal value of largest size. A coupling is the size of eQVzz/h, for the isotope's tabulated quadrupole moment Q (Stone, IAEA, INDC(NDS)-0833, 2021). A site's number counts its element's sites in the structure's order.", "Spin–orbit coupling is left out, which can move the gradients at and beside I. In our tests it moved some heavy elements' by next to nothing, and Bi's in Bi₂Se₃ by over half.", "Our tests had no ²H. Where water or a CH₃, NH₃ or NH₄ group turns, a measured coupling is an average, and can be far smaller.", "The remaining notes are on the crystal's structure and ground state.", "The gap in r²SCAN+rVV10 is typically 20 to 30% too narrow, by our tests."], "caution": "Some of these results are doubtful; see the notes after them.", "structure": {"cell": {"a": 6.637, "b": 7.274, "c": 10.571, "alpha": 97.63, "beta": 107.85, "gamma": 93.65}, "sites": [["K", "2i", 0.0605, 0.3123, 0.1479], ["K", "2i", 0.122, 0.3521, 0.6257], ["Na", "2i", 0.2743, 0.805, 0.2335], ["H", "2i", 0.0754, 0.097, 0.3815], ["H", "2i", 0.1639, 0.1535, 0.8649], ["H", "2i", 0.1885, 0.3655, 0.9313], ["H", "2i", 0.3149, 0.1148, 0.389], ["H", "2i", 0.3089, 0.0234, 0.572], ["H", "2i", 0.3553, 0.6217, -0.0111], ["H", "2i", 0.3627, 0.6459, 0.4705], ["H", "2i", 0.3464, 0.0181, 0.0405], ["H", "2i", 0.3823, 0.4743, 0.3707], ["H", "2i", 0.4295, 0.5079, 0.1095], ["I", "2i", 0.367, 0.8279, 0.7518], ["O", "2i", 0.0879, 0.2677, 0.867], ["O", "2i", 0.1014, 0.7428, 0.633], ["O", "2i", 0.2026, 0.0271, 0.4006], ["O", "2i", 0.262, 0.9561, 0.8761], ["O", "2i", 0.3011, 0.5828, 0.3759], ["O", "2i", 0.3118, 0.5785, 0.0629], ["O", "2i", 0.344, 0.0635, 0.1334], ["O", "2i", 0.3672, 0.0594, 0.6713], ["O", "2i", 0.3824, 0.6184, 0.8344], ["O", "2i", 0.5082, 0.7292, 0.6349]], "relaxed_in": "r²SCAN+rVV10", "starting_structure": "a measured one from the Crystallography Open Database"}, "values": {"sites": {"K1": {"Vzz_1e21_V_per_m2": -1.21, "asymmetry": 0.61, "isotope": "39K", "quadrupole_coupling_size_MHz": 1.77, "highest_NQR_line_MHz": 0.938}, "K2": {"Vzz_1e21_V_per_m2": 2.26, "asymmetry": 0.76, "isotope": "39K", "quadrupole_coupling_size_MHz": 3.29, "highest_NQR_line_MHz": 1.8}, "Na": {"Vzz_1e21_V_per_m2": -0.4, "asymmetry": 0.69, "isotope": "23Na", "quadrupole_coupling_size_MHz": 0.993, "highest_NQR_line_MHz": 0.535}, "H1": {"Vzz_1e21_V_per_m2": 2.88, "asymmetry": 0.11, "isotope": "2H", "quadrupole_coupling_size_MHz": 0.199, "highest_NQR_line_MHz": 0.155}, "H2": {"Vzz_1e21_V_per_m2": 2.69, "asymmetry": 0.14, "isotope": "2H", "quadrupole_coupling_size_MHz": 0.186, "highest_NQR_line_MHz": 0.146}, "H3": {"Vzz_1e21_V_per_m2": 3.78, "asymmetry": 0.09, "isotope": "2H", "quadrupole_coupling_size_MHz": 0.261, "highest_NQR_line_MHz": 0.202}, "H4": {"Vzz_1e21_V_per_m2": 2.81, "asymmetry": 0.12, "isotope": "2H", "quadrupole_coupling_size_MHz": 0.194, "highest_NQR_line_MHz": 0.151}, "H5": {"Vzz_1e21_V_per_m2": 3.01, "asymmetry": 0.13, "isotope": "2H", "quadrupole_coupling_size_MHz": 0.208, "highest_NQR_line_MHz": 0.163}, "H6": {"Vzz_1e21_V_per_m2": 2.95, "asymmetry": 0.14, "isotope": "2H", "quadrupole_coupling_size_MHz": 0.204, "highest_NQR_line_MHz": 0.16}, "H7": {"Vzz_1e21_V_per_m2": 3.05, "asymmetry": 0.14, "isotope": "2H", "quadrupole_coupling_size_MHz": 0.211, "highest_NQR_line_MHz": 0.165}, "H8": {"Vzz_1e21_V_per_m2": 2.81, "asymmetry": 0.12, "isotope": "2H", "quadrupole_coupling_size_MHz": 0.194, "highest_NQR_line_MHz": 0.151}, "H9": {"Vzz_1e21_V_per_m2": 3.07, "asymmetry": 0.16, "isotope": "2H", "quadrupole_coupling_size_MHz": 0.212, "highest_NQR_line_MHz": 0.168}, "H10": {"Vzz_1e21_V_per_m2": 2.7, "asymmetry": 0.15, "isotope": "2H", "quadrupole_coupling_size_MHz": 0.187, "highest_NQR_line_MHz": 0.147}, "I": {"Vzz_1e21_V_per_m2": 8.31, "asymmetry": 0.95, "Vzz_axis": "at 62° to its shortest bond (to O)", "isotope": "127I", "quadrupole_coupling_size_MHz": 138, "highest_NQR_line_MHz": 36.9}, "O1": {"Vzz_1e21_V_per_m2": -12.7, "asymmetry": 0.9, "isotope": "17O", "quadrupole_coupling_size_MHz": 7.89, "highest_NQR_line_MHz": 2.12}, "O2": {"Vzz_1e21_V_per_m2": 15.1, "asymmetry": 0.1, "isotope": "17O", "quadrupole_coupling_size_MHz": 9.36, "highest_NQR_line_MHz": 2.8}, "O3": {"Vzz_1e21_V_per_m2": -11.3, "asymmetry": 0.87, "isotope": "17O", "quadrupole_coupling_size_MHz": 7.02, "highest_NQR_line_MHz": 1.9}, "O4": {"Vzz_1e21_V_per_m2": 15.9, "asymmetry": 0.09, "isotope": "17O", "quadrupole_coupling_size_MHz": 9.83, "highest_NQR_line_MHz": 2.94}, "O5": {"Vzz_1e21_V_per_m2": -12.4, "asymmetry": 0.84, "isotope": "17O", "quadrupole_coupling_size_MHz": 7.69, "highest_NQR_line_MHz": 2.09}, "O6": {"Vzz_1e21_V_per_m2": -11.2, "asymmetry": 0.93, "isotope": "17O", "quadrupole_coupling_size_MHz": 6.94, "highest_NQR_line_MHz": 1.86}, "O7": {"Vzz_1e21_V_per_m2": -12.4, "asymmetry": 0.9, "isotope": "17O", "quadrupole_coupling_size_MHz": 7.66, "highest_NQR_line_MHz": 2.06}, "O8": {"Vzz_1e21_V_per_m2": -13.0, "asymmetry": 0.81, "isotope": "17O", "quadrupole_coupling_size_MHz": 8.07, "highest_NQR_line_MHz": 2.2}, "O9": {"Vzz_1e21_V_per_m2": 14.7, "asymmetry": 0.06, "isotope": "17O", "quadrupole_coupling_size_MHz": 9.13, "highest_NQR_line_MHz": 2.74}, "O10": {"Vzz_1e21_V_per_m2": 15.2, "asymmetry": 0.04, "isotope": "17O", "quadrupole_coupling_size_MHz": 9.42, "highest_NQR_line_MHz": 2.82}}}, "ground_state": {"method": "r²SCAN+rVV10", "program": "dft", "energy_above_hull_meV_per_atom": 0, "magnetic_order": "none"}, "notes_on_the_results": {"notes": ["By Löwdin's projections, I's p orbital along the axis of Vzz holds 0.83 electrons, and the two across it 0.83 each on average. These counts move charge from anions to cations, so they compare only between sites with like neighbours, and to about 0.03 electron. In our tests an imbalance of under 0.2 electron followed the gradient poorly.", "Where the asymmetry is near 1, Vzz's sign and axis say little."]}, "run_times": {"this_property": ["r²SCAN+rVV10 single point with electric field gradients (48 atoms, 90 k-points): 32 s on 16 vCPUs (AMD EPYC).", "r²SCAN+rVV10 single point (48 atoms, 90 k-points): 43 s on 16 vCPUs (AMD EPYC).", "Together these used 20 vCPU-minutes."]}}